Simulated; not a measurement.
{"formula": "EuTeO4", "space_group": "P2", "property": "Mössbauer parameters", "of": {"nucleus": "151Eu"}, "method": {"name": "r²SCAN", "program": "dft", "known_error": "In our tests its isomer shifts missed 26 measured ones by 1.3 mm/s on average, of a range of 14."}, "notes": ["The parameters are for atoms at rest. Velocities are for the γ ray of 21.54 keV. The coupling is eQVzz, for the ground level's tabulated quadrupole moment Q of +903 mb (Stone, IAEA, INDC(NDS)-0833, 2021). A site's number counts its element's sites in the structure's order.", "The isomer shift is against EuF₃, from the density at the nucleus by a straight line that is fitted to the measured shifts of 26 sites. It spreads the shifts of Eu(II) about half as widely again as they are measured. For Eu(III) it has held only in oxides and a fluoride. Beside Cl and Br, r²SCAN left that ion partly divalent, and its shift 4 mm/s too low. We haven't compared this nucleus's calculated couplings with measured ones.", "Spin–orbit coupling is left out, which can move the gradients at and beside Eu and Te. In our tests it moved some heavy elements' by next to nothing, and Bi's in Bi₂Se₃ by over half.", "The gradients are those of the magnetic state, whose order, uneven filling of the orbitals or slight distortion can give a site a gradient or an asymmetry that the structure's symmetry forbids.", "In a metal, Eu that is really trivalent or of intermediate valence can come out too nearly divalent, with a shift that is several mm/s too low.", "The remaining notes are on the crystal's structure and ground state.", "r²SCAN can make the volume of a compound of divalent Eu 5% too small. It also binds trivalent Eu too weakly, by about 0.6 eV for each Eu atom beyond its usual error, in our test against measurement.", "r²SCAN can choose the wrong magnetic order in a metal."], "caution": "The crystal's structure or ground state is in some doubt; see the notes after the results.", "values": {"sites": {"Eu1": {"isomer_shift_mm_per_s": -4.4, "quadrupole_coupling_mm_per_s": null}, "Eu2": {"isomer_shift_mm_per_s": -3.5, "quadrupole_coupling_mm_per_s": null}, "Eu3": {"isomer_shift_mm_per_s": -3.6, "quadrupole_coupling_mm_per_s": null}, "Eu4": {"isomer_shift_mm_per_s": -4.5, "quadrupole_coupling_mm_per_s": null}}, "mean_isomer_shift_mm_per_s": -4.0}, "structure": {"cell": {"a": 5.262, "b": 12.783, "c": 5.342, "beta": 90.07}, "sites": [["Eu", "1a", 0, 0, 0], ["Eu", "1b", 0, 0.325, 0.5], ["Eu", "1c", 0.5, 0.4941, 0], ["Eu", "1d", 0.5, 0.821, 0.5], ["Te", "1a", 0, 0.736, 0], ["Te", "1b", 0, 0.5891, 0.5], ["Te", "1c", 0.5, 0.2307, 0], ["Te", "1d", 0.5, 0.084, 0.5], ["O", "2e", 0.1933, 0.4849, 0.3377], ["O", "2e", 0.1994, 0.7035, 0.329], ["O", "2e", 0.2194, 0.8405, 0.8673], ["O", "2e", 0.2341, 0.6093, 0.7714], ["O", "2e", 0.2611, 0.211, 0.2656], ["O", "2e", 0.2805, 0.9792, 0.367], ["O", "2e", 0.3009, 0.1162, 0.8291], ["O", "2e", 0.3117, 0.3352, 0.8319]], "relaxed_in": "r²SCAN", "starting_structure": "a guess, made by putting other elements into another crystal's structure, and relaxing or resizing it with learned potentials"}, "ground_state": {"method": "r²SCAN", "program": "dft", "energy_above_hull_meV_per_atom": 78, "magnetic_order": "ferromagnetic", "kind_of_order_is_decided_in_this_method": false}, "notes_on_the_results": {"notes": ["At Eu1 the calculation gives a quadrupole coupling eQVzz of +10.33 mm/s, from Vzz = +8.22 at 61° to its shortest bond (to O) and η = 0.01, with Vzz in 10²¹ V/m².", "At Eu2 the quadrupole coupling comes out as 4.28 mm/s in size. That isn't given as a value, since a coarser mesh of k-points changes it by 1.71 mm/s.", "At Eu3 the calculation gives a quadrupole coupling eQVzz of +2.88 mm/s, from Vzz = +2.29 at 80° to its shortest bond (to O) and η = 0.90 (a coarser mesh of k-points changes it by 0.67 mm/s), with Vzz in 10²¹ V/m².", "At Eu4 the calculation gives a quadrupole coupling eQVzz of +10.50 mm/s, from Vzz = +8.35 at 62° to its shortest bond (to O) and η = 0.13, with Vzz in 10²¹ V/m².", "No quadrupole coupling is given as a value, since the f shell isn't half full, and this calculation can't be relied on for which of its orbitals are filled.", "No hyperfine field is given, since in our tests at Eu and Gd its contact part was 3 to 8 times the whole measured field.", "The remaining notes are on the crystal's structure and ground state.", "The crystal's structure is within 0.1 Å of space group P2_12_12.", "The crystal's relaxation began in space group Pbcn with 24 atoms in the primitive cell, and didn't keep that symmetry.", "Its Eu has a moment of about 6 μB, which marks it as trivalent, or nearly so. The real trivalent ion has no moment in its ground state, since its orbital moment, which is left out here, cancels its spin. r²SCAN also puts its one empty majority-spin 4f level at or just above the Fermi level, which closes any real gap or makes it far too narrow.", "The magnetic order is undecided, since an order that lay near or below parallel spins in rougher runs has no final run on this structure.", "r²SCAN puts europium's filled 4f states too high, which often closes a gap, and then makes its magnetic order unreliable. In that functional the crystal's electrons nearly fill whole bands, so the real one may well be a semiconductor."]}, "run_times": {"this_property": ["r²SCAN single point with electric field gradients, 2 runs (24 atoms, spin-polarised): 14 min (252 k-points) and 50 min (504 k-points) on 32 vCPUs (Intel Xeon)."]}}